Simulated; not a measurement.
{"material": "In(101) on Ta₃N₅(110) (pseudobrookite structure)", "family": "metal films on covalent crystals", "design": {"metal": "In(101)", "substrate": "Ta3N5(110)"}, "interface": "In(101) on Ta₃N₅(110) (pseudobrookite structure)", "metal_structure": "body-centred tetragonal", "model": "A clean film on a clean face, at 0 K. It is strained to a common cell with at least six of its atoms to a layer, and never to a smaller one or a multiple of that, even where the two lattices match, so it usually meets the face at many different sites. The work of adhesion is the work to part them, or twice the metal's surface energy if that is less. The contact angle follows from it by the Young–Dupré equation.", "method": "r²SCAN+rVV10 with PAW at 450 eV, in the DFT code. The learned potential PET-MAD searched for the face's reconstruction and the film's placing, and DFT relaxed the lowest that it found, with the ceramic's lower half held and the film's outer layers rigid. There is no dipole correction. Each material's crystal and surface energy, and an insulator's band edges, were calculated once beforehand, and aren't among this design's timed runs.", "check_against_measurements": {"summary": "This method failed its check. The work of adhesion was compared with published wetting, mostly read at second hand. Nearly all is of liquid drops, whose works were divided by 0.78, the median ratio of the liquids' measured tensions to the calculated surface energies. On 27 pairs, changes were 0.65 J/m² off, where 0.45 was allowed and predicting none gives 0.61, and the values were 0.7 J/m² too high on average, perhaps because the measured faces were oxidised. Changes of metal on one crystal were 0.44 off, against 0.70, and changes of crystal 0.92, against 0.36. The angle was not scored, and the height and the barrier are unchecked. Only six of the listed crystals were compared, and no film of Sb, Bi or a compound.", "properties": {}}, "warnings": ["A barrier below about 1 eV may be no barrier at all, since r²SCAN's Fermi level stops near its own conduction edge, which lies up to 0.8 eV below HSE06's."], "work_of_adhesion_J_per_m2": 0.89, "work_to_part_J_per_m2": 0.89, "work_to_part_before_sides_relax_J_per_m2": 1.14, "work_to_part_by_PET_MAD_J_per_m2": 0.59, "given_back_as_sides_relax_J_per_m2": {"film": 0.12, "ceramic": 0.13}, "contact_angle_degrees": 43, "metal_surface_energy_J_per_m2": 0.52, "ceramic_surface_energy_mean_of_both_faces_J_per_m2": 1.48, "first_layer_above_highest_ceramic_atom_angstrom": 2.25, "first_layer_to_nearest_ceramic_atom": {"In–N": {"least_angstrom": 2.25, "mean_angstrom": 2.95, "film_atoms": 6, "film_atoms_near_the_least": 3, "near_means_within_angstrom": 0.35}, "In–Ta": {"least_angstrom": 3.21, "mean_angstrom": 3.4, "film_atoms": 6, "film_atoms_near_the_least": 5, "near_means_within_angstrom": 0.35}}, "in_the_top_angstrom_of_a_cell_of_the_bare_face": "5 N and 3 Ta", "area_angstrom2": 56.2, "film_principal_strains": [0.0285, -0.041], "angle_as_laid_between_film_shortest_in_plane_bond_and_face_shortest_repeat_degrees": 32.0, "k_mesh": [5, 3, 1], "electron_barrier_with_HSE06_edges_eV": 0.22, "ceramic_HSE06_gap_on_its_mesh_eV": 2.29, "barrier_range_over_the_middle_atoms_eV": 0.12, "barrier_definition": "The bulk's HSE06 conduction edge, lined up on the electrostatic potential at the slab's middle atoms, less the slab's r²SCAN+rVV10 Fermi level. The range is the span of those atoms' line-ups. That span is between single sites of a thin, relaxed slab, and isn't the mean's error. In 173 test designs the innermost atoms alone moved the mean by at most about 0.25 eV.", "bulk_HSE06_and_r2SCAN_edges_seconds_on_16_CPUs": 50, "crystals": ["Ta₃N₅ is indexed in Cmcm, with a = 3.869 Å, b = 10.242 Å, c = 10.269 Å, as DFT relaxed it. It started from the Crystallography Open Database's entry 1005006, which PET-MAD relaxed first."], "structure_relaxed_by_PET_MAD": {"cell_angstrom": [[0.0, 5.474, 0.0], [-10.269, 0.0, 0.0], [0.0, 0.0, 31.184]], "elements": ["N", "N", "N", "Ta", "Ta", "Ta", "N", "N", "N", "N", "Ta", "Ta", "Ta", "N", "N", "N", "N", "N", "N", "Ta", "Ta", "Ta", "N", "N", "N", "N", "Ta", "Ta", "Ta", "N", "N", "N", "N", "N", "N", "Ta", "Ta", "Ta", "N", "N", "N", "N", "Ta", "Ta", "Ta", "N", "N", "N", "In", "In", "In", "In", "In", "In", "In", "In", "In", "In", "In", "In", "In", "In", "In", "In", "In", "In", "In", "In", "In", "In", "In", "In"], "positions_angstrom": [[-0.776, 0.036, 5.5], [-4.36, 0.037, 5.501], [-7.702, 4.826, 5.829], [-2.567, 4.678, 6.057], [-5.754, 4.143, 6.212], [-9.651, 4.142, 6.213], [-1.256, 3.118, 6.431], [-3.881, 3.115, 6.414], [-9.062, 2.206, 6.679], [-6.342, 2.207, 6.684], [-4.527, 1.451, 7.017], [-0.609, 1.45, 7.02], [-7.702, 0.859, 7.236], [-2.568, 0.352, 7.558], [-9.551, 5.156, 7.774], [-5.855, 5.155, 7.775], [-0.764, 1.585, 9.109], [-4.371, 1.586, 9.109], [-7.702, 0.893, 9.326], [-2.568, 0.529, 9.588], [-5.751, 5.379, 9.769], [-9.652, 5.379, 9.769], [-1.223, 4.551, 10.082], [-3.912, 4.551, 10.082], [-9.048, 3.643, 10.401], [-6.356, 3.642, 10.398], [-4.523, 2.813, 10.66], [-0.611, 2.812, 10.661], [-7.701, 2.178, 10.882], [-2.568, 1.82, 11.162], [-9.495, 1.147, 11.4], [-5.908, 1.148, 11.4], [-0.764, 3.072, 12.725], [-4.37, 3.074, 12.724], [-7.703, 2.376, 12.982], [-2.568, 1.894, 13.202], [-5.76, 1.291, 13.447], [-9.643, 1.289, 13.447], [-1.205, 0.533, 13.787], [-3.927, 0.536, 13.79], [-9.04, 5.102, 14.13], [-6.363, 5.103, 14.127], [-4.495, 4.116, 14.286], [-0.638, 4.116, 14.284], [-7.702, 3.589, 14.471], [-2.568, 3.368, 14.751], [-9.514, 2.68, 15.004], [-5.89, 2.682, 15.005], [-11.168, 5.266, 17.426], [-12.836, 8.042, 16.96], [-14.494, 5.287, 17.419], [-16.245, 7.783, 17.209], [-17.978, 5.091, 17.457], [-9.434, 7.778, 17.21], [-12.783, 8.549, 20.111], [-14.441, 5.81, 20.342], [-16.192, 8.568, 20.146], [-17.863, 5.827, 20.355], [-19.633, 8.572, 20.15], [-11.043, 5.825, 20.34], [-10.401, 9.705, 22.984], [-12.113, 6.968, 22.984], [-13.824, 9.705, 22.984], [-15.536, 6.968, 22.984], [-17.248, 9.705, 22.984], [-18.959, 6.968, 22.984], [-12.279, 5.055, 25.684], [-13.991, 7.792, 25.684], [-15.702, 5.055, 25.684], [-17.414, 7.792, 25.684], [-19.125, 5.055, 25.684], [-10.568, 7.792, 25.684]]}, "structure_relaxed_by_DFT": {"cell_angstrom": [[0.0, 5.474, 0.0], [-10.269, 0.0, 0.0], [0.0, 0.0, 31.184]], "elements": ["N", "N", "N", "Ta", "Ta", "Ta", "N", "N", "N", "N", "Ta", "Ta", "Ta", "N", "N", "N", "N", "N", "N", "Ta", "Ta", "Ta", "N", "N", "N", "N", "Ta", "Ta", "Ta", "N", "N", "N", "N", "N", "N", "Ta", "Ta", "Ta", "N", "N", "N", "N", "Ta", "Ta", "Ta", "N", "N", "N", "In", "In", "In", "In", "In", "In", "In", "In", "In", "In", "In", "In", "In", "In", "In", "In", "In", "In", "In", "In", "In", "In", "In", "In"], "positions_angstrom": [[-0.776, 0.036, 5.5], [-4.36, 0.037, 5.501], [-7.702, 4.826, 5.829], [-2.567, 4.678, 6.057], [-5.754, 4.143, 6.212], [-9.651, 4.142, 6.213], [-1.256, 3.118, 6.431], [-3.881, 3.115, 6.414], [-9.062, 2.206, 6.679], [-6.342, 2.207, 6.684], [-4.527, 1.451, 7.017], [-0.609, 1.45, 7.02], [-7.702, 0.859, 7.236], [-2.568, 0.352, 7.558], [-9.551, 5.156, 7.774], [-5.855, 5.155, 7.775], [-0.764, 1.585, 9.109], [-4.371, 1.586, 9.109], [-7.702, 0.893, 9.326], [-2.568, 0.529, 9.588], [-5.751, 5.379, 9.769], [-9.652, 5.379, 9.769], [-1.223, 4.551, 10.082], [-3.912, 4.551, 10.082], [-9.045, 3.644, 10.383], [-6.359, 3.644, 10.384], [-4.522, 2.814, 10.69], [-0.613, 2.815, 10.69], [-7.702, 2.204, 10.898], [-2.568, 1.847, 11.128], [-9.505, 1.148, 11.369], [-5.9, 1.149, 11.369], [-0.75, 3.014, 12.727], [-4.387, 3.012, 12.728], [-7.703, 2.351, 12.943], [-2.569, 1.902, 13.204], [-5.736, 1.29, 13.418], [-9.67, 1.288, 13.418], [-1.216, 0.494, 13.783], [-3.921, 0.495, 13.788], [-9.038, 5.067, 14.049], [-6.369, 5.067, 14.046], [-4.516, 4.128, 14.301], [-0.626, 4.125, 14.3], [-7.704, 3.561, 14.45], [-2.568, 3.292, 14.706], [-9.492, 2.622, 14.981], [-5.915, 2.622, 14.981], [-11.234, 5.168, 17.326], [-12.846, 7.951, 16.94], [-14.496, 5.174, 17.32], [-16.22, 7.705, 17.198], [-18.024, 5.016, 17.382], [-9.489, 7.694, 17.196], [-12.778, 8.595, 20.035], [-14.434, 5.901, 20.18], [-16.179, 8.662, 20.059], [-17.828, 5.946, 20.207], [-19.615, 8.658, 20.058], [-11.001, 5.914, 20.182], [-10.41, 9.711, 22.853], [-12.121, 6.974, 22.853], [-13.833, 9.711, 22.853], [-15.544, 6.974, 22.853], [-17.256, 9.711, 22.853], [-18.967, 6.974, 22.853], [-12.288, 5.06, 25.552], [-13.999, 7.798, 25.552], [-15.711, 5.06, 25.552], [-17.422, 7.798, 25.552], [-19.134, 5.06, 25.552], [-10.576, 7.798, 25.552]]}, "run_times": ["search of a film's placings with PET-MAD (72 atoms): 77 s on 16 vCPUs (AMD EPYC).", "r²SCAN+rVV10 relaxation of a slab, 5 runs (24 to 72 atoms): 34 to 313 s each on 16 vCPUs (AMD EPYC, Intel Xeon).", "r²SCAN+rVV10 levels of a slab (72 atoms): 55 s on 16 vCPUs (Intel Xeon)."]}